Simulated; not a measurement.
{"formula": "Cu3ZnMn4O12", "space_group": "Im-3", "property": "relaxed structure and formation energy", "method": {"name": "r²SCAN+U (U = 1.7 eV on Mn)", "program": "dft", "known_error": "On oxides and halides with a U in our tests, it missed measured formation enthalpies by 0.03 eV per atom and volumes by 1% on average. Its competing phases and elements may have used any of our builds. Put on one zero, their energies agreed within 0.13 meV per atom in nine of ten, but about one magnetic run in fifty ended in another state."}, "notes": ["A learned potential took the relaxation's first steps, and DFT finished it. No distortion of lower symmetry was looked for, except any that an order of spins or orbitals brings, so the crystal may be unstable against one.", "The hull is built from a list of measured and predicted phases of these elements, in the same method. Most of those were relaxed by a learned potential and then loosely by DFT, which in a few left the potential's cell as it was.", "The energies of the metals with a U, and of O₂, F₂ and Cl₂, each have a shift that is fitted to measured formation enthalpies.", "The formation energy is relative to fcc Cu, hcp Zn, Mn's fitted energy and O₂'s fitted energy.", "The relaxed crystal is itself among the listed phases, one from the Materials Project.", "r²SCAN binds monovalent Cu in oxides too weakly against divalent Cu and the metal, by about 0.1 eV for each Cu atom in our test against measurement. So it makes Cu₂O unstable against CuO and Cu, though the real one is stable.", "r²SCAN+U can choose the wrong magnetic order, or give one to a crystal that really has none."], "caution": "Some of these results are doubtful; see the notes after them.", "values": {"formation_energy_eV_per_atom": -1.454, "energy_above_hull_meV_per_atom": 86, "band_gap_eV": 0.12, "gap_is_direct": false, "least_direct_gap_eV": 0.72, "density_g_per_cm3": 6.04, "volume_Å3_per_atom": 9.18, "magnetic_order": "ferrimagnetic", "kind_of_order_is_decided_in_this_method": true, "net_moment_μB_per_formula_unit": 9.0, "dimensions_of_bonding": 3, "is_polar": false, "nearest_neighbours_Å": {"Mn–O": 1.89, "Cu–O": 1.92, "Zn–O": 2.5}, "neighbours": {"Cu": "8 O (4 at 1.92 and 4 at 2.71 Å) [CuO₄ square, angles 84 to 96°; 4 more O at 3.14 Å]", "Zn": "12 O at 2.50 Å [ZnO₁₂ icosahedron]", "Mn": "6 O at 1.89 Å [MnO₆ octahedron]", "O": "2 Mn at 1.89 Å, 2 Cu at 1.92 and 2.71 Å and 1 Zn at 2.50 Å"}, "shortest_distances_of_other_pairs_Å": {"Cu–Mn": 3.1, "Zn–Mn": 3.1, "Cu–Cu": 3.58, "Cu–Zn": 3.58, "Mn–Mn": 3.58}, "lowest_mixture_of_other_formulas": [{"formula": "MnO2", "space_group": "P4_2/mnm", "share_of_atoms": 0.375, "formation_energy_eV_per_atom": -1.836, "structure_is_from": "the Materials Project"}, {"formula": "Zn2Mn3O8", "space_group": "Pmn2_1", "share_of_atoms": 0.325, "formation_energy_eV_per_atom": -1.84, "structure_is_by_analogy": true}, {"formula": "CuO", "space_group": "C2/c", "share_of_atoms": 0.3, "formation_energy_eV_per_atom": -0.845, "structure_is_from": "the Materials Project"}], "energy_above_that_mixture_meV_per_atom": 86}, "structure": {"cell": {"a": 7.16}, "sites": [["Cu", "6b", 0, 0.5, 0.5], ["Zn", "2a", 0, 0, 0], ["Mn", "8c", 0.25, 0.25, 0.25], ["O", "24g", 0, 0.1793, 0.3]], "relaxed_in": "r²SCAN+U (U = 1.7 eV on Mn)", "before_relaxation": {"source": "a calculated one from the Alexandria database", "space_group": "Im-3", "cell": {"a": 7.363}, "sites": [["Cu", "6b", 0, 0.5, 0.5], ["Zn", "2a", 0, 0, 0], ["Mn", "8c", 0.25, 0.25, 0.25], ["O", "24g", 0, 0.1704, 0.3085]]}}, "notes_on_the_results": {"notes": ["Through its 8 O, Cu shares edges with 4 Cu, 2 Zn and 8 Mn, and corners with 4 Zn. Through its 12 O, Zn shares faces with 8 Mn, edges with 6 Cu, and corners with 12 Cu. Through its 6 O, Mn shares faces with 2 Zn, edges with 6 Cu, and corners with 6 Mn (Mn–O–Mn 142°).", "No other structure of this formula was found to lie lower.", "Occupations of the d shells' natural orbitals, out of 1 for each spin, with U = 1.7 eV on Mn: Mn, majority 0.99 × 3, 0.48 × 2 and minority 0.31 × 2, 0.15 × 3.", "The electrons with a U may settle in several states, and this is the lowest that a search found in this cell.", "The band gap runs from the top of the valence bands at H in the minority spin to the bottom of the conduction bands at Γ in the other. The least direct gap within one spin lies at Γ.", "The crystal has moments on Cu, which has no U, and in our tests on such compounds so narrow a gap in r²SCAN+U was typically a seventh of HSE06's."]}, "run_times": {"relaxation_and_ground_state": ["The learned potential PET-OMat, first guess at the structure, which DFT may not use (20 atoms): 9 s on 4 vCPUs (AMD EPYC).", "r²SCAN+U single point, 14 runs (20 atoms): from 7 s (3×3×3 k-mesh, spin-polarised, light settings) to 40 s (4×4×4 k-mesh, spin-polarised) on 4 vCPUs (Intel Xeon), summing to 5.5 min.", "r²SCAN+U single point, 12 runs (spin-polarised, light settings): from 5 s (20 atoms, 6×6×6 k-mesh) to 58 s (40 atoms, 108 k-points) on 16 vCPUs, summing to 4.9 min.", "r²SCAN+U search for the lowest filling of the orbitals, 2 runs (20 atoms, 3×3×3 k-mesh, spin-polarised, light settings): 18 to 51 s each on 4 vCPUs (Intel Xeon).", "r²SCAN+U relaxation, 4 runs (20 atoms, spin-polarised): from 9 s (6×6×6 k-mesh, 2 steps) to 26 s (8×8×8 k-mesh, 5 steps) on 16 vCPUs (Intel Xeon), summing to 74 s.", "r²SCAN+U single point (20 atoms, 3×3×3 k-mesh, spin-polarised, light settings): 27 s on 4 vCPUs (Intel Xeon).", "r²SCAN+U single point with band energies, 2 runs (20 atoms, 6×6×6 k-mesh, spin-polarised): 9 s (bands at 14 k-points) and 13 s (bands at 60 k-points) on 16 vCPUs (Intel Xeon).", "Together these used 2.2 vCPU-hours."]}}